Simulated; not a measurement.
{"formula": "RaCaGdBiO6", "space_group": "C2/c", "property": "Mössbauer parameters", "of": {"nucleus": "155Gd"}, "method": {"name": "r²SCAN", "program": "dft", "known_error": "In our tests its isomer shifts missed 17 measured ones by 0.02 mm/s on average, of a range of 0.7."}, "notes": ["The parameters are for atoms at rest. Velocities are for the γ ray of 86.5 keV. The coupling is eQVzz, for the ground level's tabulated quadrupole moment Q of +1270 mb (Stone, IAEA, INDC(NDS)-0833, 2021).", "The isomer shift is against a source in SmPd₃, from the density at the nucleus by a straight line that is fitted to the measured shifts of 17 sites. Thirteen of those sites are in closely related silicides, and none is in an oxide. In our tests on three metals, Vzz was 0.4 to 1.6 times the measured one.", "Spin–orbit coupling is left out, which can move the gradients at and beside Gd and Bi. In our tests it moved some heavy elements' by next to nothing, and Bi's in Bi₂Se₃ by over half.", "The gradients are those of the magnetic state, whose order, uneven filling of the orbitals or slight distortion can give a site a gradient or an asymmetry that the structure's symmetry forbids.", "The remaining notes are on the crystal's structure and ground state.", "Nearly all the compounds of Ra from which the hull is built are copies of like elements' compounds, so a missing competing phase is likelier than usual.", "The gap in r²SCAN is typically 20 to 30% too narrow, by our tests.", "r²SCAN can choose the wrong magnetic order, or give one to a crystal that really has none."], "caution": "The crystal's structure or ground state is in some doubt; see the notes after the results.", "structure": {"cell": {"a": 8.531, "b": 8.494, "c": 8.603, "beta": 90.05}, "sites": [["Ra", "4e", 0, 0.5125, 0.25], ["Ca", "4e", 0, 0.0167, 0.25], ["Gd", "4c", 0.25, 0.25, 0], ["Bi", "4d", 0.25, 0.25, 0.5], ["O", "8f", 0.0116, 0.1972, 0.5575], ["O", "8f", 0.1915, 0.2242, 0.2602], ["O", "8f", 0.2077, 0.4912, 0.4979]], "relaxed_in": "r²SCAN", "starting_structure": "a guess, made by putting other elements into another crystal's structure, with its cell estimated from like compounds, by learned potentials and a fit to DFT's volumes"}, "values": {"sites": {"Gd": {"isomer_shift_mm_per_s": 0.47, "quadrupole_coupling_mm_per_s": -4.41, "Vzz_1e21_V_per_m2": -10.0, "asymmetry": 0.19, "Vzz_axis": "at 25° to its shortest bond (to O)"}}}, "ground_state": {"method": "r²SCAN", "program": "dft", "energy_above_hull_meV_per_atom": 64, "magnetic_order": "antiferromagnetic", "kind_of_order_is_decided_in_this_method": false}, "notes_on_the_results": {"notes": ["No hyperfine field is given, since in our tests at Eu and Gd its contact part was 3 to 8 times the whole measured field.", "The remaining notes are on the crystal's structure and ground state.", "The crystal's relaxation began in space group P-1 with 20 atoms in the primitive cell, and ended within 0.03 Å of the higher symmetry of space group C2/c.", "Another structure of this formula, one built by analogy with a form of BaCaGdBiO₆, in space group P222, lies 10 meV per atom below the crystal.", "The magnetic order is undecided, since the lowest states are too close to rank with confidence.", "The gap depends on the order: in r²SCAN and on the same k-points, another state, with a net moment of 7.0 μB per formula unit, has a gap that is 0.12 eV narrower."]}, "run_times": {"this_property": ["r²SCAN single point with electric field gradients (20 atoms, 108 k-points, spin-polarised): 58 s on 16 vCPUs (Intel Xeon)."]}}